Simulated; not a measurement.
{"material": "amorphous Ca₀.₈Si₀.₂O₁.₂ on Si", "family": "amorphous insulators on silicon, germanium and other cubic channels", "design": {"channel": "Si", "host": "Ca", "guest": "Si", "share": 0.2, "nitrogen": 0}, "what": "one periodic stack of amorphous Ca₀.₈Si₀.₂O₁.₂ and Si(001), with two interfaces", "formula": "Ca44O82Si99", "method": "A stack is periodic, with two abrupt interfaces on Si(001), and has no native oxide, interlayer, hydrogen or fixed charge. The insulator has just enough extra anions to take the electrons of the faces' cut bonds. The insulator was melted and quenched between the faces by the learned potential PET-MAD, with every mass set to 25 u, under restraints that keep the channel whole, its back bonds free of anions, the anions apart and the film unpolarised. Then r²SCAN relaxed it for up to about eight steps at one k-point, with the channel's inner planes held, and lined up the two sides by the potentials at their atoms. The insulator's edges are medians over 6 cells of the glass alone, which PET-MAD quenched and r²SCAN relaxed. They are from PBE0 with 1/ε∞ of exact exchange, in one snapshot of PET-MAD's zero-point and 300 K vibrations. The channel's edges are HSE06's at r²SCAN's lattice, with the valence edge raised as spin–orbit coupling raises r²SCAN's. The code is our DFT code, but for the channel's lattice and spin–orbit shift and the glass's ε∞, which are VASP's.", "check_against_measurements": {"summary": "This method failed its check, against internal photoemission from one group on 12 channels and photoemission from seven groups on silicon. Between channels, a change in the insulator's conduction edge over the channel's valence edge was 0.68 eV off (root mean square), where 0.5 was allowed and predicting no change gives 0.70. A change of insulator was 0.69 eV off for electrons, against 0.64, and 0.87 for holes, against 0.92. Without silica, both were about twice as far off as predicting no change. Against internal photoemission, the conduction edges of insulators other than silica lay 0.5 eV too low on silicon, on average, and 0.5 eV too high on germanium. Barriers for holes were 0.7 eV too high on average, and Al₂O₃'s and HfO₂'s on silicon 0.9 to 2.3 eV too high. Nine of the alloy channels weren't compared, SiGe among them. The channel's gap, which the barrier for electrons subtracts, is unchecked, as are the density, the permittivity and the bonds.", "properties": {}}, "caveats": ["The potential feels no long-range field, and it sets where the ions near the interface end up, and so the interface's dipole. Melting eight pairs again in r²SCAN moved their mean barriers by up to 0.7 eV, and the standard errors leave that out.", "A stack has a gap if r²SCAN gives it over 0.3 eV at its one k-point. The others are averaged in, and the mean is unsound if they are the majority.", "By our own rule, a cell is partly crystallised if its cations' strongest Bragg peak is over half a perfect crystal's. Glassy ones have 0.15 to 0.4 of it, and some lie between.", "The hybrid's gaps of these glasses can miss those of real films by about 2 eV either way. Silica's is 9.9 eV against a measured 8.9 (Afanas'ev and Stesmans, 2000)."], "this_stack": {"electron_barrier_ev": 1.802, "hole_barrier_ev": 2.994, "r2scan_gap_at_one_k_point_ev": 1.272}, "mean_of_all_stacks": {"electron_barrier_ev": 1.657, "hole_barrier_ev": 3.139, "percent_with_a_gap": 90.0}, "partly_crystallised": false, "strongest_bragg_peak_of_the_cations": 0.184, "mean_atom_of_the_channel_faces": {"bonds_to_insulator_anions": 2.0, "bonds_to_insulator_cations": 0.0, "bonds_along_the_face": 0.0, "share_with_under_four_bonds": 0.0}, "largest_force_left_ev_angstrom": 0.093, "quench_ps": 14.1, "structure_from_learned_potential": {"lattice_angstrom": [[10.88, 0.0, 0.0], [0.0, 10.88, 0.0], [0.0, 0.0, 33.853]], "sites_fractional": [["Si", 0.0202, 0.0216, 0.4007], ["Si", 0.2277, 0.2362, 0.4017], ["Si", 0.0213, 0.5288, 0.403], ["Si", 0.2504, 0.7206, 0.404], ["Si", 0.5107, 0.0287, 0.4049], ["Si", 0.7272, 0.2293, 0.4016], ["Si", 0.5196, 0.5112, 0.3992], ["Si", 0.7288, 0.7286, 0.401], ["Si", 0.1183, 0.3772, 0.3626], ["Si", 0.3738, 0.1306, 0.3623], ["Si", 0.1328, 0.8703, 0.3661], ["Si", 0.3774, 0.6184, 0.3592], ["Si", 0.629, 0.3722, 0.3602], ["Si", 0.8735, 0.1241, 0.362], ["Si", 0.6207, 0.8801, 0.3642], ["Si", 0.8782, 0.6292, 0.3622], ["Si", 0.9967, 0.2507, 0.3217], ["Si", 0.2512, 0.9983, 0.323], ["Si", 0.0036, 0.7547, 0.3226], ["Si", 0.2474, 0.4962, 0.3211], ["Si", 0.4989, 0.2516, 0.321], ["Si", 0.749, 0.9981, 0.3222], ["Si", 0.5006, 0.7529, 0.3218], ["Si", 0.7543, 0.5007, 0.3216], ["Si", 0.125, 0.125, 0.2812], ["Si", 0.375, 0.375, 0.2812], ["Si", 0.125, 0.625, 0.2812], ["Si", 0.375, 0.875, 0.2812], ["Si", 0.625, 0.125, 0.2812], ["Si", 0.875, 0.375, 0.2812], ["Si", 0.625, 0.625, 0.2812], ["Si", 0.875, 0.875, 0.2812], ["Si", 0.0, 0.0, 0.241], ["Si", 0.25, 0.25, 0.241], ["Si", 0.0, 0.5, 0.241], ["Si", 0.25, 0.75, 0.241], ["Si", 0.5, 0.0, 0.241], ["Si", 0.75, 0.25, 0.241], ["Si", 0.5, 0.5, 0.241], ["Si", 0.75, 0.75, 0.241], ["Si", 0.125, 0.375, 0.2009], ["Si", 0.375, 0.125, 0.2009], ["Si", 0.125, 0.875, 0.2009], ["Si", 0.375, 0.625, 0.2009], ["Si", 0.625, 0.375, 0.2009], ["Si", 0.875, 0.125, 0.2009], ["Si", 0.625, 0.875, 0.2009], ["Si", 0.875, 0.625, 0.2009], ["Si", 0.0, 0.25, 0.1607], ["Si", 0.25, 0.0, 0.1607], ["Si", 0.0, 0.75, 0.1607], ["Si", 0.25, 0.5, 0.1607], ["Si", 0.5, 0.25, 0.1607], ["Si", 0.75, 0.0, 0.1607], ["Si", 0.5, 0.75, 0.1607], ["Si", 0.75, 0.5, 0.1607], ["Si", 0.125, 0.125, 0.1205], ["Si", 0.375, 0.375, 0.1205], ["Si", 0.125, 0.625, 0.1205], ["Si", 0.375, 0.875, 0.1205], ["Si", 0.625, 0.125, 0.1205], ["Si", 0.875, 0.375, 0.1205], ["Si", 0.625, 0.625, 0.1205], ["Si", 0.875, 0.875, 0.1205], ["Si", 0.0007, 0.0018, 0.0806], ["Si", 0.2504, 0.2488, 0.0799], ["Si", 0.0014, 0.4982, 0.0793], ["Si", 0.2503, 0.7503, 0.0799], ["Si", 0.4958, 0.0056, 0.0787], ["Si", 0.7474, 0.2541, 0.0779], ["Si", 0.504, 0.4963, 0.0792], ["Si", 0.7491, 0.7525, 0.0807], ["Si", 0.1309, 0.3745, 0.0385], ["Si", 0.3698, 0.1287, 0.0362], ["Si", 0.13, 0.8812, 0.04], ["Si", 0.3778, 0.6247, 0.0406], ["Si", 0.6226, 0.3744, 0.0337], ["Si", 0.8831, 0.1332, 0.0399], ["Si", 0.6307, 0.8867, 0.0404], ["Si", 0.8717, 0.6234, 0.0407], ["Si", 0.021, 0.2368, 0.9968], ["Si", 0.2237, 0.0233, 0.9945], ["Si", 0.9858, 0.7681, 0.0046], ["Si", 0.2781, 0.479, 0.9988], ["Si", 0.476, 0.2637, 0.9921], ["Si", 0.7807, 0.9913, 0.0002], ["Si", 0.5173, 0.7454, 0.0041], ["Si", 0.7267, 0.5319, 0.9958], ["Si", 0.0365, 0.9196, 0.8564], ["O", 0.9647, 0.2974, 0.9575], ["O", 0.3787, 0.6715, 0.7896], ["Si", 0.0614, 0.3805, 0.8588], ["O", 0.8699, 0.5514, 0.5974], ["O", 0.5053, 0.7112, 0.5188], ["O", 0.429, 0.0098, 0.8738], ["Ca", 0.0555, 0.5045, 0.555], ["O", 0.9792, 0.7909, 0.8728], ["Ca", 0.0678, 0.8407, 0.6512], ["O", 0.0134, 0.9159, 0.7086], ["Ca", 0.991, 0.5101, 0.9475], ["Ca", 0.5337, 0.7829, 0.458], ["O", 0.6545, 0.7223, 0.6489], ["O", 0.5351, 0.3019, 0.71], ["O", 0.7719, 0.2925, 0.442], ["Ca", 0.5364, 0.914, 0.744], ["O", 0.9688, 0.4951, 0.4462], ["O", 0.4676, 0.8001, 0.9624], ["Ca", 0.3359, 0.4698, 0.58], ["O", 0.1449, 0.6129, 0.4144], ["Ca", 0.5541, 0.1557, 0.6597], ["Ca", 0.2801, 0.4919, 0.4619], ["O", 0.7765, 0.1209, 0.6698], ["O", 0.9305, 0.309, 0.8623], ["O", 0.7268, 0.3473, 0.6428], ["Ca", 0.7655, 0.8838, 0.8433], ["O", 0.2969, 0.6291, 0.7193], ["Ca", 0.0381, 0.8656, 0.5572], ["Ca", 0.1235, 0.9473, 0.7702], ["O", 0.1365, 0.7252, 0.7714], ["O", 0.9451, 0.6867, 0.5407], ["Si", 0.69, 0.6678, 0.692], ["O", 0.264, 0.2843, 0.4454], ["O", 0.0675, 0.1432, 0.4952], ["O", 0.9327, 0.3664, 0.5301], ["Ca", 0.3203, 0.9729, 0.6864], ["Ca", 0.7297, 0.9208, 0.6532], ["Ca", 0.8554, 0.1699, 0.9087], ["Ca", 0.9397, 0.7265, 0.7366], ["Ca", 0.5552, 0.0815, 0.8267], ["O", 0.38, 0.6578, 0.8936], ["O", 0.5844, 0.5688, 0.7042], ["O", 0.858, 0.2006, 0.5976], ["Si", 0.2547, 0.9977, 0.5835], ["Ca", 0.2628, 0.3051, 0.6491], ["O", 0.317, 0.8663, 0.746], ["Ca", 0.3976, 0.8179, 0.8439], ["Ca", 0.4773, 0.1547, 0.5743], ["O", 0.0286, 0.7239, 0.9609], ["Ca", 0.9493, 0.4952, 0.6554], ["O", 0.4759, 0.4589, 0.4416], ["O", 0.4867, 0.1123, 0.7611], ["O", 0.957, 0.9914, 0.4434], ["O", 0.953, 0.2867, 0.6671], ["Si", 0.6005, 0.6231, 0.5432], ["Ca", 0.6684, 0.6793, 0.7842], ["Ca", 0.4797, 0.8475, 0.6223], ["Ca", 0.264, 0.7525, 0.9436], ["O", 0.8993, 0.8028, 0.6076], ["O", 0.7792, 0.5185, 0.9517], ["O", 0.0761, 0.1415, 0.7698], ["O", 0.5251, 0.9558, 0.6794], ["Si", 0.43, 0.2246, 0.7349], ["O", 0.45, 0.9787, 0.4455], ["Ca", 0.5809, 0.6672, 0.9205], ["O", 0.8785, 0.8735, 0.9945], ["Ca", 0.9423, 0.1449, 0.7194], ["O", 0.6325, 0.232, 0.536], ["O", 0.6125, 0.6292, 0.4086], ["Si", 0.0121, 0.0052, 0.4888], ["Ca", 0.8441, 0.619, 0.4864], ["O", 0.8656, 0.6497, 0.7959], ["Ca", 0.268, 0.0845, 0.4809], ["O", 0.0083, 0.0257, 0.8897], ["O", 0.9072, 0.9828, 0.5216], ["Ca", 0.0491, 0.2103, 0.5659], ["Ca", 0.8322, 0.435, 0.8058], ["Ca", 0.5544, 0.99, 0.9283], ["O", 0.8383, 0.2725, 0.7629], ["O", 0.5881, 0.8704, 0.8084], ["O", 0.6744, 0.5251, 0.5141], ["O", 0.8217, 0.5907, 0.696], ["O", 0.0803, 0.5009, 0.8872], ["O", 0.2166, 0.5422, 0.96], ["Ca", 0.7165, 0.3887, 0.7241], ["Ca", 0.2387, 0.073, 0.8921], ["O", 0.646, 0.4812, 0.7815], ["Ca", 0.6129, 0.3457, 0.4825], ["O", 0.3385, 0.1749, 0.6992], ["O", 0.5356, 0.5476, 0.5787], ["O", 0.7424, 0.0888, 0.8542], ["O", 0.7129, 0.7126, 0.5609], ["Ca", 0.8779, 0.8532, 0.9269], ["O", 0.1117, 0.0215, 0.5971], ["O", 0.7557, 0.7626, 0.4465], ["O", 0.2962, 0.088, 0.5464], ["O", 0.2838, 0.7805, 0.6569], ["O", 0.1559, 0.3672, 0.5938], ["O", 0.0583, 0.4391, 0.8139], ["O", 0.1308, 0.121, 0.4119], ["O", 0.7079, 0.7809, 0.7243], ["O", 0.518, 0.1882, 0.9544], ["O", 0.1212, 0.1302, 0.983], ["Ca", 0.4581, 0.5007, 0.7536], ["O", 0.7593, 0.0308, 0.9545], ["O", 0.6151, 0.6362, 0.9888], ["O", 0.6887, 0.8203, 0.9013], ["O", 0.186, 0.2947, 0.8629], ["O", 0.6144, 0.009, 0.6009], ["O", 0.1842, 0.9121, 0.8472], ["O", 0.3203, 0.53, 0.6485], ["O", 0.3783, 0.3793, 0.9786], ["Ca", 0.0447, 0.648, 0.8278], ["Si", 0.8303, 0.2361, 0.6439], ["Ca", 0.2877, 0.4751, 0.9011], ["Ca", 0.2898, 0.7502, 0.5146], ["Ca", 0.9044, 0.1509, 0.8135], ["Ca", 0.5439, 0.4726, 0.6443], ["O", 0.3489, 0.0265, 0.6195], ["O", 0.3594, 0.3237, 0.7627], ["Ca", 0.7587, 0.3794, 0.5686], ["Ca", 0.958, 0.3011, 0.4707], ["O", 0.4407, 0.3061, 0.6173], ["Si", 0.2516, 0.6414, 0.6722], ["Si", 0.8507, 0.6887, 0.5799], ["O", 0.1291, 0.912, 0.4947], ["O", 0.6174, 0.1323, 0.4151], ["O", 0.9611, 0.9456, 0.8152], ["O", 0.2613, 0.9651, 0.9523], ["O", 0.1002, 0.6335, 0.6706], ["Ca", 0.184, 0.291, 0.7901], ["O", 0.2591, 0.8525, 0.5704], ["Ca", 0.7497, 0.0704, 0.5564], ["O", 0.3246, 0.7294, 0.4457], ["O", 0.2416, 0.5517, 0.5236], ["Si", 0.2805, 0.7242, 0.7577]]}, "structure_after_r2scan": {"lattice_angstrom": [[10.88, 0.0, 0.0], [0.0, 10.88, 0.0], [0.0, 0.0, 33.853]], "sites_fractional": [["Si", 0.0197, 0.0203, 0.4007], ["Si", 0.2266, 0.2351, 0.4022], ["Si", 0.0205, 0.5284, 0.4033], ["Si", 0.2492, 0.7197, 0.4039], ["Si", 0.5105, 0.0293, 0.4053], ["Si", 0.7281, 0.2275, 0.4019], ["Si", 0.5195, 0.5107, 0.3997], ["Si", 0.7273, 0.7292, 0.4011], ["Si", 0.1175, 0.3767, 0.363], ["Si", 0.3734, 0.1309, 0.3627], ["Si", 0.1326, 0.8701, 0.3662], ["Si", 0.3768, 0.6175, 0.3595], ["Si", 0.6297, 0.3716, 0.3608], ["Si", 0.8735, 0.1227, 0.3621], ["Si", 0.6194, 0.8797, 0.3643], ["Si", 0.8776, 0.6296, 0.3625], ["Si", 0.9965, 0.25, 0.3217], ["Si", 0.2512, 0.9986, 0.323], ["Si", 0.0036, 0.7542, 0.3225], ["Si", 0.2468, 0.4958, 0.3211], ["Si", 0.4992, 0.2515, 0.3212], ["Si", 0.7481, 0.9975, 0.322], ["Si", 0.5001, 0.7518, 0.3217], ["Si", 0.754, 0.5003, 0.3217], ["Si", 0.125, 0.125, 0.2812], ["Si", 0.375, 0.375, 0.2812], ["Si", 0.125, 0.625, 0.2812], ["Si", 0.375, 0.875, 0.2812], ["Si", 0.625, 0.125, 0.2812], ["Si", 0.875, 0.375, 0.2812], ["Si", 0.625, 0.625, 0.2812], ["Si", 0.875, 0.875, 0.2812], ["Si", 0.0, 0.0, 0.241], ["Si", 0.25, 0.25, 0.241], ["Si", 0.0, 0.5, 0.241], ["Si", 0.25, 0.75, 0.241], ["Si", 0.5, 0.0, 0.241], ["Si", 0.75, 0.25, 0.241], ["Si", 0.5, 0.5, 0.241], ["Si", 0.75, 0.75, 0.241], ["Si", 0.125, 0.375, 0.2009], ["Si", 0.375, 0.125, 0.2009], ["Si", 0.125, 0.875, 0.2009], ["Si", 0.375, 0.625, 0.2009], ["Si", 0.625, 0.375, 0.2009], ["Si", 0.875, 0.125, 0.2009], ["Si", 0.625, 0.875, 0.2009], ["Si", 0.875, 0.625, 0.2009], ["Si", 0.0, 0.25, 0.1607], ["Si", 0.25, 0.0, 0.1607], ["Si", 0.0, 0.75, 0.1607], ["Si", 0.25, 0.5, 0.1607], ["Si", 0.5, 0.25, 0.1607], ["Si", 0.75, 0.0, 0.1607], ["Si", 0.5, 0.75, 0.1607], ["Si", 0.75, 0.5, 0.1607], ["Si", 0.125, 0.125, 0.1205], ["Si", 0.375, 0.375, 0.1205], ["Si", 0.125, 0.625, 0.1205], ["Si", 0.375, 0.875, 0.1205], ["Si", 0.625, 0.125, 0.1205], ["Si", 0.875, 0.375, 0.1205], ["Si", 0.625, 0.625, 0.1205], ["Si", 0.875, 0.875, 0.1205], ["Si", 0.0007, 0.0012, 0.0808], ["Si", 0.2508, 0.2475, 0.08], ["Si", 0.0016, 0.4975, 0.0797], ["Si", 0.2509, 0.7492, 0.0802], ["Si", 0.4962, 0.0044, 0.0792], ["Si", 0.7478, 0.2535, 0.0782], ["Si", 0.5042, 0.4953, 0.0792], ["Si", 0.7492, 0.7522, 0.081], ["Si", 0.1293, 0.3733, 0.039], ["Si", 0.3701, 0.1254, 0.0368], ["Si", 0.1301, 0.8792, 0.0407], ["Si", 0.3761, 0.6227, 0.0406], ["Si", 0.6232, 0.3724, 0.034], ["Si", 0.8812, 0.1312, 0.0402], ["Si", 0.6295, 0.885, 0.0406], ["Si", 0.8716, 0.6219, 0.0415], ["Si", 0.0205, 0.2339, 0.9977], ["Si", 0.2235, 0.0208, 0.9955], ["Si", 0.9859, 0.7656, 0.0057], ["Si", 0.2776, 0.4747, 0.9992], ["Si", 0.4766, 0.2592, 0.9935], ["Si", 0.7807, 0.9871, 0.0006], ["Si", 0.5169, 0.7422, 0.0047], ["Si", 0.7271, 0.5305, 0.997], ["Si", 0.0345, 0.9162, 0.8554], ["O", 0.9634, 0.2922, 0.958], ["O", 0.3775, 0.6647, 0.7875], ["Si", 0.0524, 0.379, 0.8587], ["O", 0.8669, 0.5474, 0.5981], ["O", 0.5067, 0.7094, 0.5186], ["O", 0.4252, 0.0033, 0.8743], ["Ca", 0.0553, 0.499, 0.5551], ["O", 0.9772, 0.7905, 0.8739], ["Ca", 0.0637, 0.8323, 0.6525], ["O", 0.0048, 0.9113, 0.71], ["Ca", 0.9896, 0.5051, 0.9489], ["Ca", 0.5325, 0.7842, 0.4574], ["O", 0.6529, 0.7212, 0.6507], ["O", 0.5278, 0.2937, 0.7108], ["O", 0.7748, 0.2893, 0.4426], ["Ca", 0.5299, 0.9075, 0.744], ["O", 0.9691, 0.4945, 0.4469], ["O", 0.4662, 0.7954, 0.9628], ["Ca", 0.3376, 0.4632, 0.5784], ["O", 0.1438, 0.6129, 0.4153], ["Ca", 0.5527, 0.1507, 0.6589], ["Ca", 0.2782, 0.4886, 0.461], ["O", 0.7747, 0.1175, 0.6703], ["O", 0.9224, 0.3058, 0.8627], ["O", 0.7254, 0.3436, 0.6438], ["Ca", 0.763, 0.8681, 0.8423], ["O", 0.2894, 0.6205, 0.7179], ["Ca", 0.0385, 0.8602, 0.557], ["Ca", 0.1233, 0.943, 0.7698], ["O", 0.1322, 0.7177, 0.7718], ["O", 0.9435, 0.6817, 0.5414], ["Si", 0.6878, 0.6638, 0.6934], ["O", 0.2628, 0.2814, 0.4464], ["O", 0.0671, 0.1383, 0.4957], ["O", 0.9347, 0.3583, 0.5306], ["Ca", 0.3198, 0.9672, 0.6848], ["Ca", 0.7307, 0.9189, 0.6506], ["Ca", 0.8538, 0.1638, 0.9094], ["Ca", 0.9203, 0.7363, 0.7416], ["Ca", 0.552, 0.0718, 0.8272], ["O", 0.3743, 0.6557, 0.8936], ["O", 0.5868, 0.5578, 0.7038], ["O", 0.8579, 0.1971, 0.5983], ["Si", 0.255, 0.9922, 0.5832], ["Ca", 0.2636, 0.3022, 0.6484], ["O", 0.3112, 0.858, 0.7443], ["Ca", 0.3902, 0.8123, 0.8437], ["Ca", 0.4762, 0.1508, 0.5729], ["O", 0.029, 0.7195, 0.9621], ["Ca", 0.9447, 0.4932, 0.6565], ["O", 0.4758, 0.4579, 0.4422], ["O", 0.4784, 0.1041, 0.7617], ["O", 0.956, 0.9885, 0.4434], ["O", 0.9502, 0.284, 0.6684], ["Si", 0.6015, 0.6209, 0.5428], ["Ca", 0.6468, 0.669, 0.7861], ["Ca", 0.4801, 0.843, 0.6215], ["Ca", 0.2617, 0.7491, 0.9451], ["O", 0.8979, 0.7983, 0.6082], ["O", 0.7801, 0.5161, 0.9529], ["O", 0.071, 0.1363, 0.771], ["O", 0.5247, 0.9519, 0.6791], ["Si", 0.4221, 0.2157, 0.7351], ["O", 0.4502, 0.9802, 0.4463], ["Ca", 0.5742, 0.6611, 0.9209], ["O", 0.8787, 0.8702, 0.995], ["Ca", 0.939, 0.139, 0.7199], ["O", 0.6314, 0.2325, 0.5359], ["O", 0.6123, 0.6284, 0.4098], ["Si", 0.011, 0.001, 0.4887], ["Ca", 0.8454, 0.6224, 0.485], ["O", 0.8464, 0.654, 0.801], ["Ca", 0.2661, 0.0789, 0.48], ["O", 0.0095, 0.0289, 0.8864], ["O", 0.9074, 0.9786, 0.5221], ["Ca", 0.0503, 0.2034, 0.5656], ["Ca", 0.8228, 0.4282, 0.8067], ["Ca", 0.5525, 0.9859, 0.9283], ["O", 0.8325, 0.2649, 0.7643], ["O", 0.5799, 0.8635, 0.8091], ["O", 0.6786, 0.5243, 0.5143], ["O", 0.8236, 0.5958, 0.6978], ["O", 0.0711, 0.4996, 0.8871], ["O", 0.2158, 0.5351, 0.9598], ["Ca", 0.71, 0.3773, 0.7246], ["Ca", 0.2364, 0.0673, 0.8923], ["O", 0.6362, 0.469, 0.7823], ["Ca", 0.6152, 0.3463, 0.4816], ["O", 0.3307, 0.1677, 0.6993], ["O", 0.536, 0.5433, 0.5778], ["O", 0.7397, 0.0772, 0.8551], ["O", 0.7107, 0.7108, 0.5623], ["Ca", 0.8711, 0.8418, 0.9275], ["O", 0.1126, 0.0136, 0.5981], ["O", 0.754, 0.7651, 0.4467], ["O", 0.2934, 0.0841, 0.5463], ["O", 0.2866, 0.7754, 0.6563], ["O", 0.1588, 0.3601, 0.5931], ["O", 0.0464, 0.4376, 0.8138], ["O", 0.1287, 0.1209, 0.4128], ["O", 0.696, 0.7719, 0.7278], ["O", 0.517, 0.1829, 0.9555], ["O", 0.1216, 0.1281, 0.9844], ["Ca", 0.4516, 0.4891, 0.7507], ["O", 0.758, 0.0233, 0.9546], ["O", 0.6154, 0.6341, 0.9895], ["O", 0.6853, 0.8103, 0.9011], ["O", 0.1789, 0.2958, 0.8624], ["O", 0.6158, 0.0077, 0.6005], ["O", 0.1818, 0.9073, 0.8459], ["O", 0.3262, 0.5251, 0.6472], ["O", 0.3785, 0.3742, 0.9808], ["Ca", 0.0343, 0.6461, 0.8287], ["Si", 0.8292, 0.2328, 0.6444], ["Ca", 0.2791, 0.4742, 0.8996], ["Ca", 0.2897, 0.7447, 0.5139], ["Ca", 0.9009, 0.1419, 0.8149], ["Ca", 0.5453, 0.4695, 0.6426], ["O", 0.3515, 0.0215, 0.6187], ["O", 0.3514, 0.3156, 0.7628], ["Ca", 0.7602, 0.3759, 0.5677], ["Ca", 0.9619, 0.2981, 0.4701], ["O", 0.4419, 0.3005, 0.6169], ["Si", 0.2529, 0.6353, 0.6699], ["Si", 0.8492, 0.6846, 0.5803], ["O", 0.1271, 0.9068, 0.4947], ["O", 0.6179, 0.1316, 0.4163], ["O", 0.9579, 0.9342, 0.8137], ["O", 0.2595, 0.9623, 0.953], ["O", 0.1035, 0.6251, 0.6653], ["Ca", 0.1756, 0.2897, 0.7901], ["O", 0.2611, 0.8478, 0.5698], ["Ca", 0.7498, 0.0701, 0.5551], ["O", 0.3243, 0.7293, 0.4456], ["O", 0.2403, 0.5463, 0.5233], ["Si", 0.2752, 0.7159, 0.7563]]}, "definitions": "The barrier for holes is the channel's valence edge less the insulator's, and that for electrons is the insulator's conduction edge less the channel's. By our own rule, the glass's valence edge passes over one filled level for every 20 anions, which in oxides usually puts it 0.2 to 0.7 eV under the highest, and with nitrogen can put it further. Its conduction edge passes over up to as many empty levels that are spread over fewer than ten atoms.", "run_times": ["r²SCAN and HSE06 on the channel's crystal in our DFT code (8 atoms): 26 s on 16 vCPUs (Intel Xeon).", "melt, quench and vibrations of the glass with PET-MAD, 6 runs (110 atoms): 2,308 to 2,383 s each on 4 vCPUs (AMD EPYC).", "r²SCAN relaxation of the glass in our DFT code, 6 runs (110 atoms): 135 to 1,179 s each on 16 vCPUs (AMD EPYC, Intel Xeon).", "levels of the glass in our DFT code, once with HSE06 and twice with dielectric-dependent PBE0, 6 runs (110 atoms): 240 to 661 s each on 16 vCPUs (AMD EPYC).", "melt and quench of the insulator on the channel with PET-MAD, 10 runs (225 atoms): 544 to 1,402 s each on 16 vCPUs (AMD EPYC, Intel Xeon).", "r²SCAN relaxation of the stack in our DFT code, 10 runs (225 atoms): 125 to 581 s each on 16 vCPUs (AMD EPYC, Intel Xeon)."]}